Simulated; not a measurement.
{"formula": "Ti4NiC2", "space_group": "Cmcm", "property": "surface energy and work function", "of": {"face": "(0 0 1)", "terminations": ["Ti, with C at 0.53 Å beneath it as cut", "TiNi, with Ti at 1.55 Å beneath it as cut"]}, "method": {"name": "r²SCAN on a slab", "program": "dft", "known_error": "In our r²SCAN tests, work functions were 0.2 eV too low on average and up to 0.7 (37 faces of 16 crystals), and five elements' mean surface energies within 21% of measurement; compounds' are untested."}, "notes": ["The slab has no spin, so any moment that Ni would take up at the face is left out.", "The surface stress is rough: in our test on one face of a metal, it went from 0.8 to 1.9 N/m with the mesh and the thickness.", "The cut breaks 31.7 Ti–Ti (3.00 to 3.21 Å), 19.0 Ti–Ni (2.51 to 2.97 Å) and 6.3 Ti–C (2.20 Å) bonds per nm², for the two new faces together.", "The slab's two sides differ, so its energy and stress are their means, and any pair of numbers is in the order of the terminations.", "The slab is bare and stoichiometric. A learned potential (PET-OMat) chose its cut and starting positions, from which r²SCAN relaxed it, with its middle held. A reconstruction may have been missed, and no other thickness was tried."], "values": {"mean_surface_energy_J_per_m2": 2.44, "work_function_eV": [3.19, 4.21], "mean_tensile_surface_stress_averaged_over_directions_N_per_m": 2.3, "outer_atoms_move_out_from_slab_middle_A": [{"Ti": -0.03}, {"Ti": -0.16, "Ni": 0.03}]}, "structure": {"cell": {"a": 3.08, "b": 10.247, "c": 10.962}, "sites": [["Ti", "4a", 0, 0, 0], ["Ti", "4c", 0, 0.4347, 0.25], ["Ti", "8f", 0, 0.2662, 0.6085], ["Ni", "4c", 0, 0.1124, 0.25], ["C", "8f", 0, 0.3651, 0.0605]], "relaxed_in": "r²SCAN", "starting_structure": "a calculated one from the Alexandria database", "slab": {"atoms": 14, "thickness_A": 11.0, "surface_cell": {"a": 3.08, "b": 5.35, "gamma": 73.3}}}, "ground_state": {"method": "r²SCAN", "program": "dft", "energy_above_hull_meV_per_atom": 39, "magnetic_order": "none"}, "run_times": {"this_property": ["The learned potential PET-OMat, first guess at the structure, which DFT may not use (14 atoms): 8 s on 4 vCPUs (Intel Xeon).", "The learned potential PET-OMat, screening and relaxations of candidate slabs, 3 runs (at most 112 atoms): from 46 s (1 face) to 3.9 min (13 faces) on 16 vCPUs (AMD EPYC), summing to 6.7 min.", "r²SCAN relaxation in a fixed cell, 4 runs (cell with vacuum): from 48 s (14 atoms, 84 k-points, 5 steps) to 4.4 min (84 atoms, 24 k-points, 6 steps) on 16 vCPUs, summing to 8.6 min.", "r²SCAN single point, 8 runs: from 38 s (14 atoms, 198 k-points, cell with vacuum) to 3.5 min (84 atoms, 45 k-points, cell with vacuum) on 16 vCPUs (Intel Xeon), summing to 11 min.", "Together these used 7.1 vCPU-hours.", "These runs were for 4 cuts of its faces together."]}}